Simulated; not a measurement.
{"formula": "Mn3RuPt12", "space_group": "P4/mmm", "property": "electric field gradients and quadrupole couplings", "method": {"name": "r²SCAN", "program": "dft", "known_error": "In our tests on 74 crystals, none a known magnet or with a U, 83 quadrupole couplings lay typically 10% from the measured ones, but small ones can be far off, and in four salts with nearly degenerate d orbitals Fe's Mössbauer splittings were mostly 1.6 to 3 times too large."}, "notes": ["Spin–orbit coupling is left out, which can move the gradients at and beside Pt. In our tests it moved some heavy elements' by next to nothing, and Bi's in Bi₂Se₃ by over half.", "The gradients are those of the magnetic state, whose order, uneven filling of the orbitals or slight distortion can give a site a gradient or an asymmetry that the structure's symmetry forbids.", "The remaining notes are on the crystal's structure and ground state.", "The magnetic orders were compared without spin–orbit coupling, which is strong on Ru, and can change which is lowest.", "r²SCAN can give a metal moments that are too large, or that the real one lacks, and can choose the wrong order."], "caution": "Some of these results are doubtful; see the notes after them.", "values": {"sites": null}, "structure": {"cell": {"a": 3.913, "c": 15.709}, "sites": [["Mn", "1a", 0, 0, 0], ["Mn", "2g", 0, 0, 0.2471], ["Ru", "1b", 0, 0, 0.5], ["Pt", "1c", 0.5, 0.5, 0], ["Pt", "1d", 0.5, 0.5, 0.5], ["Pt", "2h", 0.5, 0.5, 0.2494], ["Pt", "4i", 0, 0.5, 0.1244], ["Pt", "4i", 0, 0.5, 0.3745]], "relaxed_in": "r²SCAN", "starting_structure": "a calculated one from the Alexandria database"}, "ground_state": {"method": "r²SCAN", "program": "dft", "energy_above_hull_meV_per_atom": 19, "magnetic_order": "ferromagnetic"}, "notes_on_the_results": {"notes": ["The gradients are for atoms at rest. Vzz is the tensor's principal value of largest size, in 10²¹ V/m², and η its asymmetry. A site's number counts its element's sites in the structure's order. None is given as a value, since a gradient at Pt didn't settle.", "At Pt1, Vzz = −3.89 along c and η = 0.", "The gradient at Pt2 didn't settle, since its Vzz of about −0.23 changes by 0.27 on a coarser mesh of k-points.", "At Pt3, Vzz = −4.66 along c and η = 0. A coarser mesh of k-points changes it by 6%.", "At Pt4, Vzz = −4.57 at right angles to c and η = 0.14.", "At Pt5, Vzz = −1.72 at right angles to c and η = 0.40. A coarser mesh of k-points changes it by 11%.", "By Löwdin's projections, Pt1's d orbitals hold 9.01 electrons, and dxy + dx²−y² − (dxz + dyz)/2 − dz² is +0.10, with z along the axis of Vzz; Pt3's d orbitals hold 9.01 electrons, and dxy + dx²−y² − (dxz + dyz)/2 − dz² is +0.10, with z along the axis of Vzz; Pt4's d orbitals hold 9.01 electrons, and dxy + dx²−y² − (dxz + dyz)/2 − dz² is +0.10, with z along the axis of Vzz. These counts move charge from anions to cations, so they compare only between sites with like neighbours, and to about 0.03 electron. A positive imbalance makes Vzz more positive, but uneven p orbitals, which aren't counted, often outweigh it.", "Vzz at other sites: Mn1 −0.02, Mn2 +0.06, Ru +1.39.", "At another element's site that isn't called unsure, a coarser mesh of k-points may change the gradient by up to a quarter, or by 0.04 × 10²¹ V/m² where it is small."]}, "run_times": {"this_property": ["r²SCAN single point with electric field gradients, 2 runs (16 atoms, spin-polarised, 800 eV cutoff): 96 s (768 k-points) and 1.9 min (392 k-points) on 16 vCPUs.", "r²SCAN single point (16 atoms, 864 k-points, spin-polarised): 2.3 min on 16 vCPUs (Intel Xeon).", "Together these used 92 vCPU-minutes."]}}